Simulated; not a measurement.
{"series": "the O 1s line of O that is bonded to two Hf and one Zn at an interface, from that of the amorphous HfO₂ there, by the stack", "what_changes": "the stack, and the atom's own place and strain", "about": "These values are gathered from the members' own records, and the series may have further members that aren't given here. A pair of members is compared in the methods that have both. The methods disagree on it if two put it in opposite orders, each by more than any stated margin, and it's otherwise too close to tell if one is within that margin. Signs are counted likewise. A percentage is null where the mean size is within the margin. Agreement between methods doesn't show that they're right.", "quantities": [{"quantity": "its shift, in eV", "methods_and_checks": [{"for": ["O113 in a stack of amorphous HfO₂ on amorphous In₃GaZn₂O₈, 0.1 Å into the amorphous HfO₂ from interface 1"], "about": "XPS binding energies by ΔSCF in VASP 6.6.1, with plane waves to 420 eV and PAW potentials, in the screened hybrid HSE06, the meta-GGA r²SCAN and the GGA PBEsol, each self-consistent. A binding energy is the total energy with one core electron taken from one atom, less the ground state's, with the atoms held. The valence electrons relax about the hole. The hole is spherical and has no spin, and the other core electrons are frozen, so there are no multiplets, spin–orbit splittings, satellites or widths. The structures were relaxed beforehand in our DFT code's HSE06. The runs have the one k-point (¼, ¼, ¼). The electron leaves the cell, and the hole's periodic images are removed by this study's own solution of Komsa and Pasquarello's model, with the layers' calculated optical permittivities. That leaves a lone hole at its nearest interface, with the thick layer on each side going on for ever, and with any layer of under 8.5 Å between them as it is. No layer has free carriers. Each binding energy is calculated as a difference from the same line in a gas, and put on an absolute scale by the measured O 1s at 539.9 eV in H₂O (as given in Huang, J. Chem. Theory Comput., 20, 7990, 2024). A shift uses no measured value. The valence edge of amorphous In₃GaZn₂O₈ is its bulk's, at the layer's middle in the clean stack, in each functional's own bands, and a crystal's includes spin–orbit coupling. Its distance from this cell's last filled level is our DFT code's, with r²SCAN's for PBEsol. A measurement from the Fermi level is higher by that level's height over the edge. Against measurements, this study's HSE06 values (r²SCAN's at metals) were off on average by 0.32 eV (28.4%) in 55 shifts of atoms at interfaces or defects (with the right sign in 50 of the 51 of 0.3 eV or more), 0.33 eV (12.1%) in 16 shifts between layers (with the right sign in 16 of the 16 of 0.3 eV or more) and 0.42 eV (42% of a typical shift of 1 eV) in 38 lines counted from another element's or from a metal's Fermi level. Our marks are 25% with nine right signs in ten for each of the first two groups, and 0.5 eV for the third. By those, the first misses. Without GeO₂'s values, whose miss led us to change Ge's PAW file, the first group was 0.29 eV (26.6%) off, and the first misses. 49 more measured values have no calculated one. A measured peak's assignment to a bonding is itself often inferred, and some were measured on another shell, as Ga's and Ge's 3d. Of the shifts in the first two groups, O's 12 were 0.50 eV (32.1%) off. As a test of the frozen core, HSE06's shifts between gas molecules were set against all-electron ΔSCF in PySCF: O 1s was, on average over 15 shifts, 0.02 eV (1%) off. Each value is one atom's, in one small model, and atoms of one bonding differ by a few tenths of an eV in a glass. The core is frozen but for the hole."}, {"for": ["O136 in a stack of amorphous HfO₂ on amorphous InGaZnO₄, 2.1 Å into the amorphous HfO₂ from interface 1"], "about": "XPS binding energies by ΔSCF in VASP 6.6.1, with plane waves to 420 eV and PAW potentials, in the screened hybrid HSE06, the meta-GGA r²SCAN and the GGA PBEsol, each self-consistent. A binding energy is the total energy with one core electron taken from one atom, less the ground state's, with the atoms held. The valence electrons relax about the hole. The hole is spherical and has no spin, and the other core electrons are frozen, so there are no multiplets, spin–orbit splittings, satellites or widths. The structures were relaxed beforehand in our DFT code's HSE06. The runs have the one k-point (¼, ¼, ¼). The electron leaves the cell, and the hole's periodic images are removed by this study's own solution of Komsa and Pasquarello's model, with the layers' calculated optical permittivities. That leaves a lone hole at its nearest interface, with the thick layer on each side going on for ever, and with any layer of under 8.5 Å between them as it is. No layer has free carriers. Each binding energy is calculated as a difference from the same line in a gas, and put on an absolute scale by the measured O 1s at 539.9 eV in H₂O (as given in Huang, J. Chem. Theory Comput., 20, 7990, 2024). A shift uses no measured value. The valence edge of amorphous InGaZnO₄ is its bulk's, at the layer's middle in the clean stack, in each functional's own bands, and a crystal's includes spin–orbit coupling. Its distance from this cell's last filled level is our DFT code's, with r²SCAN's for PBEsol. A measurement from the Fermi level is higher by that level's height over the edge. Against measurements, this study's HSE06 values (r²SCAN's at metals) were off on average by 0.32 eV (28.4%) in 55 shifts of atoms at interfaces or defects (with the right sign in 50 of the 51 of 0.3 eV or more), 0.33 eV (12.1%) in 16 shifts between layers (with the right sign in 16 of the 16 of 0.3 eV or more) and 0.42 eV (42% of a typical shift of 1 eV) in 38 lines counted from another element's or from a metal's Fermi level. Our marks are 25% with nine right signs in ten for each of the first two groups, and 0.5 eV for the third. By those, the first misses. Without GeO₂'s values, whose miss led us to change Ge's PAW file, the first group was 0.29 eV (26.6%) off, and the first misses. 49 more measured values have no calculated one. A measured peak's assignment to a bonding is itself often inferred, and some were measured on another shell, as Ga's and Ge's 3d. Of the shifts in the first two groups, O's 12 were 0.50 eV (32.1%) off. As a test of the frozen core, HSE06's shifts between gas molecules were set against all-electron ΔSCF in PySCF: O 1s was, on average over 15 shifts, 0.02 eV (1%) off. Each value is one atom's, in one small model, and atoms of one bonding differ by a few tenths of an eV in a glass. The core is frozen but for the hole."}], "members": [{"member": "O113 in a stack of amorphous HfO₂ on amorphous In₃GaZn₂O₈, 0.1 Å into the amorphous HfO₂ from interface 1", "HSE06": -0.03, "r²SCAN": -0.01, "PBEsol": -0.02}, {"member": "O136 in a stack of amorphous HfO₂ on amorphous InGaZnO₄, 2.1 Å into the amorphous HfO₂ from interface 1", "HSE06": -0.34, "r²SCAN": -0.31, "PBEsol": -0.31}], "agreement": {"margin": 0.1, "all methods": {"on_each_member's_sign": {"agree": 1, "disagree": 0, "too_close_to_tell": 1}, "on_each_pair's_order": {"agree": 1, "disagree": 0}}, "r²SCAN against HSE06": {"on_each_member's_sign": {"agree": 1, "disagree": 0, "too_close_to_tell": 1}, "on_each_pair's_order": {"agree": 1, "disagree": 0}, "mean_difference": 0.025, "mean_absolute_difference_as_percent_of_the_mean_size": 13.5, "mean_absolute_difference_in_changes_between_members_as_percent_of_their_mean_size": 3.2}, "PBEsol against HSE06": {"on_each_member's_sign": {"agree": 1, "disagree": 0, "too_close_to_tell": 1}, "on_each_pair's_order": {"agree": 1, "disagree": 0}, "mean_difference": 0.02, "mean_absolute_difference_as_percent_of_the_mean_size": 10.8, "mean_absolute_difference_in_changes_between_members_as_percent_of_their_mean_size": 6.5}}}]}